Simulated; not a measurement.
{"formula": "GdBi2O4I", "space_group": "P4/mmm", "property": "magnetic ordering temperature, exchange couplings and magnons", "method": {"name": "r²SCAN fit to collinear orders' energies, with a classical Monte Carlo", "program": "The DFT code and UppASD 6.0.2", "known_error": "Our tests had too few crystals with such spins to give its error."}, "notes": ["The couplings are from the energies of collinear orders, with the relaxed crystal held. 14 runs were made, in cells of up to 32 atoms. The k-meshes have 16 to 36 points.", "The Curie–Weiss temperature is much rougher than an ordering temperature, and can have the wrong sign where couplings compete.", "A coupling's neighbours are the number of such pairs that an atom of its first site has, on average.", "With the same couplings, quantum spins S would have mean-field and Curie–Weiss temperatures (S + 1)/S times as large as these classical ones.", "The model leaves out the spins' dipolar energy, which matters where they order at a few kelvin.", "The values leave out spin–orbit coupling.", "The remaining notes are on the crystal's structure and ground state.", "The gap in r²SCAN is typically 20 to 30% too narrow, by our tests.", "With spin–orbit coupling a gap in r²SCAN is usually too narrow, so it needn't be nearer the real one than the gap without.", "r²SCAN can choose the wrong magnetic order, or give one to a crystal that really has none."], "caution": "Some of these results are doubtful; see the notes after them.", "values": {"neel_temperature_K": 0.29, "mean_field_temperature_K": 1.3, "curie_weiss_temperature_K": -3.0, "model_keeps_the_order": true, "magnon_bandwidth_meV": 0.098, "fastest_magnon_speed_km_per_s": 0.033, "mean_spins_with_what_they_induce_μB": {"Gd": 7.0}, "chief_couplings": [{"pair": "Gd–Gd", "distance_Å": 3.94, "neighbours": 4, "spins": "opposed", "J_meV": -0.14}, {"pair": "Gd–Gd", "distance_Å": 5.57, "neighbours": 4, "spins": "parallel", "J_meV": -0.05}]}, "structure": {"cell": {"a": 3.936, "c": 9.703}, "sites": [["Gd", "1a", 0, 0, 0], ["Bi", "2h", 0.5, 0.5, 0.256], ["O", "4i", 0, 0.5, 0.1448], ["I", "1b", 0, 0, 0.5]], "relaxed_in": "r²SCAN", "starting_structure": "a measured one from the Crystallography Open Database"}, "ground_state": {"method": "r²SCAN", "program": "dft", "energy_above_hull_meV_per_atom": 0, "magnetic_order": "antiferromagnetic"}, "notes_on_the_results": {"notes": ["They are fitted to E = −Σ J e·e over pairs of unit vectors, so a positive J favours parallel spins. There are 4 couplings, out to 9.7 Å, which take in those of longer bonds. Of the couplings, 2 are too small to tell from none, and taken as none. The fit misses the energies by 0.00 meV per spin, where those energies span 0.56 meV per spin.", "All of one atom's couplings add up to: Gd +0.34 meV. In such a sum each counts as positive where it favours this order. In the model, parallel spins lie 0.55 meV per spin above this order, with the structure held.", "In the model this order is stable against every small turn, so no spiral, canting or other order lies lower.", "In one direction its order has next to no stiffness, since its layers or chains are hardly coupled or since couplings cancel, and a lone layer or chain of such spins never quite orders. So the Monte Carlo's figure is only an estimate: the temperature at which the order spreads across the finite sample that was simulated, or across one of its layers. Whether and where the real crystal orders would depend on its anisotropy and on quantum fluctuations, which are left out. Couplings that oppose this order cancel 38% of those that favour it. The Monte Carlo's figure is sensitive to errors in that share.", "The magnons are from linear spin-wave theory without anisotropy. The long waves' speed in the slowest direction couldn't be settled."]}, "run_times": {"this_property": ["r²SCAN single point, 14 runs (spin-polarised): from 12 s (16 atoms, 32 k-points) to 41 s (32 atoms, 16 k-points) on 4 vCPUs (AMD EPYC), summing to 4.7 min.", "UppASD, classical Heisenberg Monte Carlo temperature scan with the model's ground state and spin waves, 2 runs (2 spins and 8 couplings per cell, supercells of some thousands of spins): 63 s to 5.0 min each on 16 vCPUs (AMD EPYC).", "Together these used 1.9 vCPU-hours."]}}